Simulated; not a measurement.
{"formula": "NaInP2O7", "space_group": "P2_1/c", "property": "refractive index and optical absorption", "method": {"name": "r²SCAN by independent particles, moved to HSE06's gap, without excitons, local fields, phonons or spin–orbit coupling", "program": "dft", "known_error": "In our tests on 54 crystals with direct gaps over 1.2 eV, it missed the refractive index measured below the gap by 3% on average, while Abbe numbers were about a quarter too high, and absorption near the edge was often only half the measured."}, "notes": ["The remaining notes are on the crystal's structure and ground state.", "The gap in r²SCAN is typically 20 to 30% too narrow, by our tests."], "structure": {"cell": {"a": 7.51, "b": 8.166, "c": 9.863, "beta": 112.19}, "sites": [["Na", "4e", 0.2163, 0.0199, 0.215], ["In", "4e", 0.2458, 0.0037, 0.7498], ["P", "4e", 0.1727, 0.7169, 0.9532], ["P", "4e", 0.4253, 0.2481, 0.0386], ["O", "4e", 0.0405, 0.5881, 0.8573], ["O", "4e", 0.1237, 0.609, 0.3937], ["O", "4e", 0.2, 0.7134, 0.1138], ["O", "4e", 0.3216, 0.2246, 0.8747], ["O", "4e", 0.3233, 0.1284, 0.5954], ["O", "4e", 0.371, 0.6661, 0.9356], ["O", "4e", 0.4686, 0.0885, 0.1259]], "relaxed_in": "r²SCAN", "starting_structure": "a measured one from the Crystallography Open Database"}, "values": {"refractive_index_at_long_wavelengths": 1.6, "electronic_permittivity": 2.56, "refractive_index_at_589_nm": 1.61, "refractive_index_at_589_nm_by_polarisation": {"at 11° from a": 1.6, "along b": 1.62, "at 11° from c": 1.62}, "birefringence_at_long_wavelengths": 0.019, "birefringence_at_589_nm": 0.02, "abbe_number": 72, "onset_of_direct_absorption_at_1_per_μm_eV": 6.79, "onset_above_band_gap_eV": 0.84, "onset_of_direct_absorption_at_10_per_μm_eV": 7.58, "direct_absorption_at_589_nm_per_μm": 0, "efficiency_of_an_ideal_solar_cell_0.5_μm_thick_by_direct_absorption_percent": 0.0}, "ground_state": {"method": "r²SCAN", "program": "dft", "energy_above_hull_meV_per_atom": 0, "magnetic_order": "none"}, "notes_on_the_results": {"notes": ["Every transition is moved up by 1.17 eV, which makes the least direct gap 5.94 eV, as in HSE06. That is also its band gap.", "The transition across r²SCAN's least direct gap, at Γ, is forbidden or nearly so: its Kane energy 2|p|²/m is under 0.01 eV. The first transition at that point whose mean Kane energy is 1 eV or more lies 1.60 eV higher.", "Direct absorption that is under 1 per μm, but can still matter in a thick piece, begins at the least direct gap of 5.94 eV.", "Some polarisation reaches 1 per μm at 6.45 eV, and at 7.30 eV all of them do, a spread of 0.85 eV. The first polarisation lies at 9° from c and the last at 10° from a, 87° apart.", "Up to 13 eV, the mean ε₂, smoothed by 0.1 eV, has peaks of 1.2 at 8.6 eV and 3.3 at 11.5 eV.", "The onsets share the error of HSE06's gap. In our tests on crystals other than halides to which it gave 4 to 6 eV, HSE06 missed 14 measured band gaps by 0.4 eV on average, nearly always too narrow, and 28 edges of absorption by as much, either way."]}, "run_times": {"this_property": ["HSE06 single point with band energies (44 atoms, 12 k-points, bands at 6 k-points): 39 s on 16 vCPUs (AMD EPYC).", "r²SCAN single point with independent-particle optics (44 atoms, 30 k-points, 272 bands, k·p interpolation between the k-points): 57 s on 16 vCPUs (AMD EPYC).", "r²SCAN single point with independent-particle optics (44 atoms, 30 k-points, 1 k-point for the optics, 79 empty bands): 38 s on 16 vCPUs (Intel Xeon).", "Together these used 36 vCPU-minutes."]}}